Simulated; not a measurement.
{"formula": "Sr6SeS5", "space_group": "C2/m", "property": "point defect", "of": {"defect": "Se vacancy"}, "method": {"name": "DD-RSH-CAM supercell at one k-point, with the atoms held where r²SCAN+rVV10 left them after a search in PBEsol, and corrected for its size", "program": "VASP 6.6.1, with our DFT code for the band gap and the permittivities, and pydefect 0.10.1 for the correction", "known_error": "Seven anion vacancies' levels were 0.2 eV from measured ones on average."}, "notes": ["Charges from +2 to 0 were calculated, in a supercell of 48 atoms whose images lie 11.3 Å apart. There, at one mean-value k-point, away from Γ, VASP relaxed six defect structures with PBEsol, and then, with r²SCAN+rVV10, the best at each charge that the defect held. A relaxation stops, often at its first step in the second functional, once it is predicted to gain under 4 meV more in the first or 8 meV in the second, and that gain is counted. One that runs out of steps may have up to 50 meV left. The size correction (after Kumagai and Oba) uses a static permittivity of 10.3.", "The remaining notes are on the crystal's structure and ground state.", "The gap in r²SCAN+rVV10 is typically 20 to 30% too narrow, by our tests."], "caution": "Some of these results are doubtful; see the notes after them.", "values": {"host_band_gap_eV": 4.15, "stable_charges": [2, 1, 0], "further_charges_may_be_stable": true, "transition_levels": [{"charges": "+2/+1", "above_valence_band_eV": 2.14, "below_conduction_band_eV": 2.01}, {"charges": "+1/0", "above_valence_band_eV": 3.33, "below_conduction_band_eV": 0.82}]}, "structure": {"cell": {"a": 7.416, "b": 12.844, "c": 7.414, "beta": 109.48}, "sites": [["Sr", "4i", 0.2543, 0, 0.7466], ["Sr", "8j", 0.2464, 0.3306, 0.7477], ["Se", "2a", 0, 0, 0], ["S", "2d", 0, 0.5, 0.5], ["S", "4g", 0, 0.3333, 0], ["S", "4h", 0, 0.1659, 0.5]], "relaxed_in": "r²SCAN+rVV10", "starting_structure": "a calculated one from the Alexandria database"}, "ground_state": {"method": "r²SCAN+rVV10", "program": "our DFT code", "energy_above_hull_meV_per_atom": 4, "magnetic_order": "none"}, "notes_on_the_results": {"notes": ["VASP then ran DD-RSH-CAM on three of the defect's structures and on the perfect cell, with the atoms held. Those are the states that were stable in r²SCAN or might become so, and the hybrid hasn't tested any other charge. The valence-band top is the perfect cell's highest level, moved by r²SCAN's step from its k-point to the true top, and the gap of 4.1 eV is DD-RSH-CAM's by our DFT code. DD-RSH-CAM's share of exact exchange falls from 100% at short range to 23% at long range, which is the inverse of the crystal's electronic permittivity, and is half way between at 0.4 Å.", "As the Fermi level rises through the gap, the defect's charge goes from +2 to +1, then 0. (+2/+1) lies 2.14 eV above the valence-band top and 2.01 eV below the conduction-band bottom. (+1/0) lies 3.33 eV above the valence-band top and 0.82 eV below the conduction-band bottom. No negative state was found to be stable in the gap.", "Counting from the valence-band top, the study from r²SCAN+rVV10's energies, in HSE06's gap of 3.4 eV, has (+2/+1) at 1.52 eV; (+1/0) at 2.83 eV. That puts (+2/+1) 1.83 eV and (+1/0) 0.52 eV below HSE06's conduction-band bottom.", "At a charge of +2, its 6 nearest Sr (at first 3.07 Å away) move about 0.15 Å outwards. At a charge of +1, with one unpaired electron and 67% of the atoms' spin on six Sr, its 6 nearest Sr (at first 3.07 Å away) move about 0.05 Å outwards. At a charge of 0, its 6 nearest Sr (at first 3.07 Å away) move about 0.05 Å inwards.", "No run was made at a negative charge, since the search stops where PBEsol shows no level of the defect's own for more electrons, so such a state isn't ruled out."]}, "run_times": {"this_property": ["Our DFT code, r²SCAN DFPT permittivity and Born charges with their ground state (12 atoms, 3×3×3 k-mesh, further k-points of its own for the field's response): 16 s on 16 vCPUs (AMD EPYC).", "Our DFT code, RPA@r²SCAN dielectric matrix at one q-point with its ground state (12 atoms, 3 k-points, 1,389 empty bands, 150 eV screening cutoff): 30 s on 16 vCPUs (AMD EPYC).", "Our DFT code, DD-RSH-CAM single point (12 atoms, 3×3×3 k-mesh): 49 s on 16 vCPUs (AMD EPYC).", "Our DFT code, DD-RSH-CAM's screened stand-in single point with band energies, 2 runs (12 atoms, 3×3×3 k-mesh): 56 s (bands at 1 k-point) and 62 s (bands at 3 k-points) on 16 vCPUs (AMD EPYC).", "Our DFT code, r²SCAN single point, 2 runs (12 atoms): 9 s (3×3×3 k-mesh) and 21 s (5×5×5 k-mesh) on 4 vCPUs (AMD EPYC).", "Our DFT code, r²SCAN single point with band energies (12 atoms, 3×3×3 k-mesh, bands at 77 k-points): 9 s on 16 vCPUs (AMD EPYC).", "Our DFT code, r²SCAN single point with band energies, 2 runs (12 atoms, 3×3×3 k-mesh): 11 s (bands at 17 k-points) and 13 s (bands at 18 k-points) on 4 vCPUs (AMD EPYC).", "Our DFT code, HSE06 single point with band energies, 2 runs (12 atoms, 3×3×3 k-mesh): 45 s (bands at 3 k-points) and 54 s (bands at 1 k-point) on 16 vCPUs (AMD EPYC).", "Our DFT code, r²SCAN single point with band energies (12 atoms, 4×4×4 k-mesh, bands at 4 k-points): 11 s on 4 vCPUs (AMD EPYC).", "Our DFT code, r²SCAN DFPT Γ-point phonons, permittivity and Born charges with their ground state (12 atoms, 3×3×3 k-mesh, further k-points of its own for the field's response): 36 s on 16 vCPUs (AMD EPYC).", "pydefect, finite-size charge corrections, 8 runs: 2 s each on 4 vCPUs, summing to 16 s.", "Its runs, timed or not, include those on the perfect crystal, and the semilocal search for the defect's structures."]}}